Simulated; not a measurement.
{"formula": "Sb2S3", "space_group": "Pnma", "property": "a calculation that gave no result", "of": {"calculation": "a search for hops corrected by DFT", "settings": {"ion": "S", "by": "vacancy", "directions": 3}}, "method": {"name": "a search for hops corrected by DFT, for the crystal as relaxed in r²SCAN+rVV10", "program": "UPET 0.3.1, and our DFT code"}, "notes": ["The remaining notes are on the crystal's structure and ground state.", "The gap in r²SCAN+rVV10 is typically 20 to 30% too narrow, by our tests."], "caution": "The crystal's structure or ground state is in some doubt; see the notes after the results.", "structure": {"cell": {"a": 11.479, "b": 3.842, "c": 11.215}, "sites": [["Sb", "4c", 0.0289, 0.25, 0.1732], ["Sb", "4c", 0.3526, 0.25, 0.965], ["S", "4c", 0.0496, 0.25, 0.6223], ["S", "4c", 0.2045, 0.25, 0.3091], ["S", "4c", 0.376, 0.25, 0.5608]], "relaxed_in": "r²SCAN+rVV10", "starting_structure": "a calculated one from the Materials Project"}, "ground_state": {"method": "r²SCAN+rVV10", "program": "our DFT code", "energy_above_hull_meV_per_atom": 0, "magnetic_order": "none"}, "notes_on_the_results": {"notes": ["No barrier is given for S by vacancies in all three directions, since what the learned potential takes for a saddle is, in DFT, lower than the place that it leads from, so the true saddle wasn't found. The search ran in the learned potential PET-MAD, in a supercell of 60 atoms that repeats every 11.2 Å, with the crystal's lattice held. The vacancy is made by removing S²⁻, against a uniform background charge. As the potential relaxes it in this supercell, without DFT, the vacancy is lowest at S3. It is 0.03 eV higher at S2 and 0.33 eV higher at S1. In r²SCAN+rVV10, S2 is the lowest, and S3 is 0.08 eV higher and S1 is 0.82 eV higher. Energies are counted from the vacancy's lowest form, and the potential's values, in the same supercell, are in brackets. Those come from structures that the potential relaxed and DFT didn't. The vacancy's hops calculated in r²SCAN+rVV10 are one from S2 to S3, of 3.51 Å, with its saddle at 0.67 eV (0.67); one from S2 to S1, of 3.58 Å, at 0.72 eV (0.68); one from S2 to S3, of 3.44 Å in the ac plane, at 0.96 eV (0.87); one from S1 to S1, of 3.54 Å, at 1.09 eV (0.99); one from S2 to S1, of 4.01 Å, at 1.44 eV (1.23). The potential's own energies, on structures that it relaxed and DFT didn't, give 0.99 eV in this supercell. Taken as they stand, DFT's give a path in all three directions at 1.09 eV. That figure fails a check, so it may be far off, and doesn't count as a value. The potential's own figures are also in doubt, since the vacancy's forms shift against each other by 0.42 eV between supercells of 60 and 240 atoms. In the supercell the potential has 0.67 eV for the saddle that limits its own easiest path, and on the same structures, with no atom moved, a second potential, PET-OMat, has 0.59 eV.", "The remaining notes are on the crystal's structure and ground state.", "The crystal's relaxation began in space group Pmn2_1 with 20 atoms in the primitive cell, and ended within 0.03 Å of the higher symmetry of space group Pnma.", "Only estimates put some other structures of this formula higher, so one may still be lower. They rest partly on a stored DFT result in ABINIT's r²SCAN, shifted by a fit to the scale of our DFT code's r²SCAN+rVV10, and partly on a structure that a learned potential relaxed, and DFT didn't."]}, "run_times": {"this_calculation": ["The learned potential PET-MAD, relaxations and nudged elastic bands for a vacancy's hops (59 atoms, at least 8 paths, minima and saddles relaxed again with 239 atoms): 5.2 min on 16 vCPUs (AMD EPYC).", "The learned potential PET-MAD, finite-difference Hessian to precondition DFT's steps, 8 runs (59 atoms): 29 to 40 s each on 4 vCPUs (AMD EPYC), summing to 4.6 min.", "Our DFT code, r²SCAN+rVV10 single point, 23 runs (59 atoms, 1 k-point, charged cell): 15 to 26 s each on 4 vCPUs, summing to 7.9 min.", "Together these used 2.2 vCPU-hours."]}}